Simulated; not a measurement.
{"formula": "LaMgCu", "space_group": "Pmma", "property": "electric field gradients and quadrupole couplings", "method": {"name": "r²SCAN", "program": "dft", "known_error": "In our tests on 74 crystals, 83 quadrupole couplings of various elements lay typically 10% from the measured ones, and within 25% four times in five, though small ones can be far off."}, "notes": ["The gradients are for atoms at rest. Vzz is the tensor's principal value of largest size. A coupling is the size of eQVzz/h, for the isotope's tabulated quadrupole moment Q (Stone, IAEA, INDC(NDS)-0833, 2021). A site's number counts its element's sites in the structure's order."], "caution": "Some of these results are doubtful; see the notes after them.", "structure": {"cell": {"a": 13.585, "b": 4.089, "c": 7.838}, "sites": [["La", "2e", 0.25, 0, 0.1362], ["La", "4i", 0.0391, 0, 0.7639], ["Mg", "2f", 0.25, 0.5, 0.7829], ["Mg", "4j", 0.1325, 0.5, 0.4354], ["Cu", "2e", 0.25, 0, 0.5533], ["Cu", "4j", 0.0916, 0.5, 0.0502]], "relaxed_in": "r²SCAN", "starting_structure": "a calculated one from the Alexandria database"}, "values": {"sites": {"La1": {"Vzz_1e21_V_per_m2": 1.95, "asymmetry": 0.12, "isotope": "139La", "quadrupole_coupling_size_MHz": 9.72, "highest_NQR_line_MHz": 2.08}, "La2": {"Vzz_1e21_V_per_m2": -2.49, "asymmetry": 0.97, "isotope": "139La", "quadrupole_coupling_size_MHz": 12.4, "highest_NQR_line_MHz": 2.39}, "Mg1": {"Vzz_1e21_V_per_m2": -0.32, "asymmetry": 0.07, "isotope": "25Mg", "quadrupole_coupling_size_MHz": 1.52, "highest_NQR_line_MHz": 0.455}, "Mg2": {"Vzz_1e21_V_per_m2": -0.42, "asymmetry": 0.62, "isotope": "25Mg", "quadrupole_coupling_size_MHz": 2.01, "highest_NQR_line_MHz": 0.566}, "Cu1": {"Vzz_1e21_V_per_m2": -0.29, "asymmetry": 0.57, "Vzz_axis": "along c", "isotope": "63Cu", "quadrupole_coupling_size_MHz": 1.56, "highest_NQR_line_MHz": 0.823}, "Cu2": {"Vzz_1e21_V_per_m2": 4.99, "asymmetry": 0.21, "Vzz_axis": "along b", "isotope": "63Cu", "quadrupole_coupling_size_MHz": 26.5, "highest_NQR_line_MHz": 13.4}}}, "ground_state": {"method": "r²SCAN", "program": "dft", "energy_above_hull_meV_per_atom": 17, "magnetic_order": "none"}, "notes_on_the_results": {"notes": ["At Cu1, a coarser mesh of k-points changes the gradient by 19%.", "By Löwdin's projections, Cu1's d orbitals hold 9.81 electrons, and dxy + dx²−y² − (dxz + dyz)/2 − dz² is +0.01, with z along the axis of Vzz; Cu2's d orbitals hold 9.70 electrons, and dxy + dx²−y² − (dxz + dyz)/2 − dz² is +0.02, with z along the axis of Vzz. These counts move charge from anions to cations, so they compare only between sites with like neighbours, and to about 0.03 electron. A positive imbalance makes Vzz more positive, but uneven p orbitals, which aren't counted, often outweigh it.", "At La1, La2, Mg1 and Mg2, a coarser mesh of k-points may change the gradient by up to a quarter, or by 0.04 × 10²¹ V/m² where it is small.", "Where the asymmetry is near 1, Vzz's sign and axis say little.", "The remaining notes are on the crystal's structure and ground state.", "Another structure of this formula, one from the Materials Project in space group P-62m, lies 8 meV per atom below the crystal."]}, "run_times": {"this_property": ["r²SCAN single point with electric field gradients, 2 runs (18 atoms): 23 s (210 k-points) and 48 s (432 k-points) on 16 vCPUs.", "r²SCAN single point (18 atoms, 210 k-points): 31 s on 16 vCPUs (Intel Xeon).", "Together these used 27 vCPU-minutes."]}}